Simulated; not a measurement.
{"material": "amorphous SiO₂/largely crystalline HfO₂ with an oxide layer of Hg, at 3.6×10¹⁴ cations/cm²", "family": "thinner and thicker dipole layers between amorphous silica and largely crystalline hafnia", "design": {"dopant": "Hg", "codopant": null, "share": 50, "cations": 4}, "added_cations_1e14_per_cm2": {"Hg": 3.63}, "method": "Learned potentials made this structure. NEP89 quenched the two films, and PET-MAD relaxed them, and then, with every mass set to 25 u, melted the middle of the stack at 5000 K, held it at 3200 K for 4.5 ps, cooled it to 1400 K in 9 ps and then to 100 K, and relaxed it. r²SCAN at 500 eV (PAW, Γ point, dipole correction) then relaxed it for up to 12 steps, towards 0.12 eV/Å. Atoms tagged 0 stayed where the potentials put them, and those tagged 2 moved as one body. The undoped stacks' and crystalline oxides' values were calculated beforehand in the DFT code, with the same PAW files. A threshold shift is the vacuum step of a blank, which is the same stack with a layer of HfO₂, less this stack's. The blank's layer has as many cations as this one. What HSE06 adds to the blank is taken from a blank with eight. No cell was tested for whether bonds still join the silica to the hafnia.", "check_against_measurements": "At this dose the method failed its check. With La, Al and Y, mean shifts from the blank were 0.165 V off, where predicting no shift gives 0.166, though the three came out in the measured order. From the stack with no layer, which wasn't the check's zero, they were 0.05 V off. The measured values were interpolated or scaled from other doses, and the other elements and quantities are unchecked at this one. No measured shift was compared for Hg.", "limits": "There is no silicon channel, gate metal or fixed charge, and the layer was put at the interface by hand. The potentials have no explicit long-range electrostatics. PET-MAD's energies favour large dipoles more than r²SCAN's do, so it probably exaggerates differences between layers. The slab's free faces can set its gap. The melt's height is fixed by an assumed volume for each oxide, which the added thickness mostly repeats.", "note": "This is one small glass. Its step scatters from glass to glass by 0.6 to 1.2 V, depending on the layer, so only the mean of many is a prediction. A state's shares are as the DFT code divides it among the atoms, and another division would give other shares.", "zero_of_the_shifts": "The blank only adds HfO₂ to HfO₂, which should shift nothing, yet its vacuum step lies 0.21 ± 0.05 V from that of the stack with no layer, for an unknown cause. So the zero of these shifts is unsure by about that much, and those from the blank were mostly more negative than the measured ones.", "threshold_shift_of_all_cells_V": {"mean": -0.625, "standard_error": 0.087, "cells": 96, "mean_from_the_stack_with_no_layer": -0.365}, "r2SCAN": {"vacuum_step_hafnia_less_silica_eV": -1.635, "slab_gap_eV": 2.741, "highest_filled_state_shares": {"O": 0.93, "Si": 0.01, "Hf": 0.03, "Hg": 0.03}, "lowest_empty_state_shares": {"O": 0.46, "Si": 0.03, "Hf": 0.04, "Hg": 0.47}, "threshold_shift_V": -0.25, "largest_force_left_eV_per_angstrom": 0.09, "dopants": {"Hg": {"effective_coordination_number": 2.58, "oxygen_bond_angstrom": 2.086, "share_of_its_oxygens_on_Si": 0.73, "share_of_its_oxygens_on_Hf": 0.64}}, "Si_O_Si_bridges": 39, "oxygens_on_one_Si": 18, "O_O_bonds": 0}, "structure_from_the_learned_potentials": {"cell_angstrom": [10.5, 10.5, 29.0], "elements": "O O Si O Si Si Si O O O O Si O O O O O O O Si O Si O Si O Si Si O O Si O Si O O O O O Si O O Si O Si Si O O Si O O O O Si Si O O O Si O Si O O O O O O O O Si O Si Si O Hf O O Hf O Hf O O Hf O Hf O O O O O Hf Hf O O Hf O O O O Hf O O Hf O O O O O O O Hf Hf O O O O Hf O Hf O Hf Hf O O Hf Hf Hf O O Hf O O Hf O Hf O O O O Hf O Hf O O O O O O Hg Hg Hg O O Hg", "tags": "01110001101101101001010101101101101111000100010111111011000110001001110122111111122221211221121121211211112212212122222112221121222221112211212111111111", "positions_angstrom": [[1.367, 3.552, 9.472], [1.064, 5.21, 11.598], [6.964, 4.693, 9.963], [3.485, 4.635, 11.074], [2.68, 0.043, 7.676], [1.785, 3.06, 7.975], [7.221, 2.867, 6.36], [4.694, 6.819, 12.548], [8.885, 9.488, 11.479], [1.906, 1.447, 7.908], [6.311, 8.909, 11.673], [0.584, 6.127, 15.378], [5.672, 4.278, 9.064], [1.406, 7.121, 16.343], [0.946, 6.733, 13.903], [3.459, 10.0, 9.022], [4.862, 10.114, 16.12], [0.466, 3.497, 7.05], [2.461, 7.602, 9.002], [4.865, 8.428, 12.251], [6.526, 1.433, 5.959], [1.499, 5.562, 18.979], [8.234, 2.994, 7.712], [7.404, 9.926, 11.028], [9.153, 5.465, 6.983], [4.719, 5.253, 12.035], [0.49, 1.624, 12.199], [6.089, 9.77, 7.193], [7.221, 0.98, 11.437], [7.529, 1.33, 15.937], [8.081, 5.749, 9.301], [10.467, 9.238, 11.294], [1.768, 2.598, 11.785], [5.876, 3.805, 6.573], [9.785, 3.612, 17.724], [0.138, 7.687, 11.749], [6.168, 5.223, 11.295], [1.948, 4.014, 10.945], [10.291, 7.312, 8.296], [7.688, 7.738, 7.771], [4.943, 3.433, 7.884], [1.554, 9.834, 16.091], [8.811, 6.591, 8.103], [9.366, 3.856, 6.83], [3.839, 0.305, 6.529], [3.714, 8.598, 11.132], [5.399, 0.698, 6.925], [4.457, 9.426, 13.458], [9.422, 5.428, 13.019], [8.015, 2.999, 12.977], [1.022, 4.529, 15.22], [0.202, 6.26, 12.516], [8.151, 2.319, 11.53], [5.242, 8.067, 8.983], [7.758, 3.373, 10.391], [9.567, 5.949, 15.881], [3.756, 8.474, 9.554], [8.5, 3.417, 5.441], [6.584, 8.789, 8.36], [6.282, 8.255, 14.754], [6.738, 4.126, 18.022], [1.533, 9.385, 7.38], [3.312, 3.668, 7.673], [7.314, 9.8, 9.409], [0.133, 2.108, 13.719], [0.505, 9.265, 9.773], [5.182, 1.82, 8.116], [2.353, 8.418, 16.267], [9.716, 1.928, 11.243], [4.873, 8.983, 14.976], [1.046, 8.33, 8.559], [0.724, 10.48, 12.11], [8.471, 9.55, 22.025], [4.973, 0.485, 23.552], [4.942, 6.679, 19.815], [1.465, 10.45, 18.264], [8.513, 3.962, 19.935], [4.974, 5.24, 18.317], [0.082, 5.952, 18.322], [10.226, 9.007, 18.032], [10.156, 2.575, 19.344], [10.219, 5.418, 21.743], [1.467, 4.299, 22.029], [3.221, 0.162, 21.74], [3.22, 5.409, 21.734], [8.486, 9.104, 19.923], [10.221, 0.167, 21.732], [2.916, 8.738, 17.787], [8.608, 5.12, 17.595], [6.721, 6.885, 23.125], [1.469, 0.484, 23.553], [4.824, 9.247, 19.728], [5.13, 10.488, 18.065], [1.467, 2.926, 23.503], [1.469, 6.773, 20.09], [3.612, 7.988, 15.372], [4.966, 2.927, 23.507], [9.074, 3.866, 14.34], [3.219, 2.883, 21.547], [6.885, 1.351, 17.53], [6.882, 2.707, 19.436], [8.468, 5.738, 23.559], [3.845, 3.579, 17.53], [10.299, 1.028, 17.866], [1.51, 1.602, 19.597], [1.571, 9.304, 19.92], [10.22, 8.14, 21.546], [6.72, 8.139, 21.542], [6.666, 7.782, 19.333], [10.221, 6.888, 23.131], [4.97, 5.736, 23.548], [8.463, 1.378, 19.573], [10.221, 2.891, 21.545], [6.176, 6.658, 17.642], [3.221, 6.882, 23.122], [3.22, 8.135, 21.538], [10.222, 1.634, 23.127], [6.722, 0.166, 21.735], [6.721, 1.632, 23.13], [3.352, 2.499, 19.335], [5.165, 1.508, 19.49], [8.472, 0.484, 23.553], [1.47, 9.549, 22.024], [3.221, 1.632, 23.131], [10.09, 7.698, 19.496], [7.553, 4.586, 15.536], [8.47, 8.179, 23.498], [3.239, 7.786, 19.551], [4.97, 8.177, 23.496], [8.472, 2.926, 23.5], [4.97, 4.294, 22.028], [6.721, 5.414, 21.737], [8.471, 4.301, 22.03], [1.539, 4.1, 19.688], [4.606, 4.366, 13.418], [8.362, 6.664, 19.08], [1.473, 8.178, 23.497], [4.972, 9.548, 22.024], [4.916, 3.987, 19.921], [8.612, 10.317, 18.189], [1.472, 5.737, 23.554], [6.798, 9.293, 18.043], [6.715, 2.887, 21.55], [8.339, 10.398, 16.066], [6.281, 1.64, 14.951], [2.945, 5.958, 18.312], [6.85, 6.397, 15.043], [2.791, 4.389, 14.264], [10.424, 0.527, 15.195], [3.259, 0.913, 17.977], [8.752, 2.333, 15.649], [4.938, 2.684, 16.018]]}, "structure_after_r2SCAN": {"cell_angstrom": [10.5, 10.5, 29.0], "elements": "O O Si O Si Si Si O O O O Si O O O O O O O Si O Si O Si O Si Si O O Si O Si O O O O O Si O O Si O Si Si O O Si O O O O Si Si O O O Si O Si O O O O O O O O Si O Si Si O Hf O O Hf O Hf O O Hf O Hf O O O O O Hf Hf O O Hf O O O O Hf O O Hf O O O O O O O Hf Hf O O O O Hf O Hf O Hf Hf O O Hf Hf Hf O O Hf O O Hf O Hf O O O O Hf O Hf O O O O O O Hg Hg Hg O O Hg", "tags": "01110001101101101001010101101101101111000100010111111011000110001001110122111111122221211221121121211211112212212122222112221121222221112211212111111111", "positions_angstrom": [[1.367, 3.552, 9.472], [1.168, 5.182, 11.575], [7.004, 4.653, 9.941], [3.561, 4.494, 11.092], [2.68, 0.043, 7.676], [1.785, 3.06, 7.975], [7.221, 2.867, 6.36], [4.655, 6.735, 12.448], [8.918, 9.383, 11.458], [1.906, 1.447, 7.908], [6.356, 8.826, 11.647], [0.886, 5.759, 15.422], [5.672, 4.278, 9.064], [1.744, 6.698, 16.405], [1.116, 6.506, 13.985], [3.459, 10.0, 9.022], [5.252, 9.61, 16.217], [0.466, 3.497, 7.05], [2.461, 7.602, 9.002], [4.916, 8.334, 12.223], [6.526, 1.433, 5.959], [1.945, 4.962, 19.049], [8.234, 2.994, 7.712], [7.442, 9.862, 11.027], [9.153, 5.465, 6.983], [4.81, 5.176, 11.985], [0.55, 1.52, 12.198], [6.089, 9.77, 7.193], [7.277, 0.912, 11.459], [7.942, 0.86, 16.02], [8.081, 5.749, 9.301], [10.503, 9.14, 11.315], [1.795, 2.525, 11.774], [5.876, 3.805, 6.573], [10.186, 3.07, 17.834], [0.199, 7.616, 11.879], [6.251, 5.24, 11.253], [2.0, 3.944, 10.948], [10.291, 7.312, 8.296], [7.688, 7.738, 7.771], [4.943, 3.433, 7.884], [1.945, 9.42, 16.2], [8.811, 6.591, 8.103], [9.366, 3.856, 6.83], [3.839, 0.305, 6.529], [3.754, 8.639, 11.138], [5.399, 0.698, 6.925], [4.641, 9.21, 13.556], [9.618, 5.206, 13.124], [8.077, 2.887, 13.024], [1.412, 4.208, 15.229], [0.323, 6.141, 12.593], [8.192, 2.257, 11.548], [5.242, 8.067, 8.983], [7.779, 3.327, 10.417], [9.898, 5.463, 15.968], [3.756, 8.474, 9.554], [8.5, 3.417, 5.441], [6.584, 8.789, 8.36], [6.528, 7.833, 14.616], [7.186, 3.544, 18.157], [1.533, 9.385, 7.38], [3.312, 3.668, 7.673], [7.314, 9.8, 9.409], [0.238, 1.912, 13.757], [0.505, 9.265, 9.773], [5.182, 1.82, 8.116], [2.714, 7.975, 16.328], [9.762, 1.874, 11.278], [5.164, 8.592, 14.976], [1.046, 8.33, 8.559], [0.774, 10.383, 12.106], [8.924, 8.88, 22.122], [5.426, -0.184, 23.649], [5.391, 6.065, 19.9], [1.9, 9.882, 18.391], [8.954, 3.31, 20.06], [5.426, 4.638, 18.416], [0.539, 5.389, 18.391], [10.672, 8.446, 18.13], [10.586, 1.992, 19.42], [10.672, 4.748, 21.841], [1.92, 3.629, 22.126], [3.674, -0.508, 21.838], [3.673, 4.739, 21.831], [8.931, 8.485, 20.002], [10.674, -0.503, 21.83], [3.325, 8.181, 17.854], [8.998, 4.579, 17.684], [7.174, 6.215, 23.223], [1.922, -0.186, 23.65], [5.276, 8.616, 19.804], [5.573, 9.902, 18.165], [1.92, 2.256, 23.6], [1.929, 6.133, 20.196], [3.929, 7.563, 15.365], [5.419, 2.258, 23.604], [9.254, 3.573, 14.384], [3.672, 2.214, 21.644], [7.286, 0.811, 17.609], [7.324, 2.084, 19.527], [8.921, 5.068, 23.656], [4.279, 2.99, 17.633], [10.756, 0.486, 17.92], [1.936, 0.987, 19.726], [2.005, 8.654, 20.011], [10.673, 7.471, 21.643], [7.173, 7.469, 21.64], [7.118, 7.197, 19.415], [10.674, 6.218, 23.228], [5.423, 5.066, 23.645], [8.908, 0.754, 19.628], [10.674, 2.221, 21.642], [6.64, 6.073, 17.734], [3.674, 6.213, 23.219], [3.673, 7.465, 21.635], [10.675, 0.964, 23.224], [7.175, -0.504, 21.832], [7.174, 0.962, 23.228], [3.792, 1.89, 19.445], [5.609, 0.886, 19.605], [8.925, -0.186, 23.65], [1.923, 8.879, 22.122], [3.674, 0.962, 23.228], [10.559, 7.11, 19.584], [7.808, 4.225, 15.684], [8.923, 7.51, 23.596], [3.677, 7.178, 19.623], [5.423, 7.507, 23.593], [8.925, 2.256, 23.598], [5.423, 3.624, 22.125], [7.174, 4.744, 21.834], [8.924, 3.631, 22.128], [1.994, 3.49, 19.746], [4.904, 4.278, 13.352], [8.816, 6.064, 19.189], [1.926, 7.508, 23.594], [5.425, 8.878, 22.122], [5.353, 3.366, 20.013], [9.065, 9.736, 18.224], [1.926, 5.067, 23.652], [7.252, 8.718, 18.111], [7.168, 2.217, 21.647], [8.823, 9.976, 16.129], [6.678, 1.096, 15.024], [3.385, 5.379, 18.376], [7.121, 6.026, 15.117], [3.159, 4.178, 14.281], [10.944, 0.35, 15.307], [3.699, 0.328, 18.106], [9.06, 1.982, 15.713], [5.329, 2.094, 16.122]]}, "run_times": ["melt and quench of 2 cells with the learned potential PET-MAD, 64 runs (152 atoms): 1,968 to 5,319 s each on 4 vCPUs (AMD EPYC, Intel Xeon).", "r²SCAN relaxation, 122 runs (152 atoms): 125 to 1,780 s each on 16 vCPUs (AMD EPYC, Intel Xeon).", "HSE06 single point, 4 runs (152 atoms): 335 to 426 s each on 16 vCPUs (AMD EPYC)."]}